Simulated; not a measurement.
{"formula": "BiScWO6", "space_group": "P-31c", "property": "electric field gradients and quadrupole couplings", "method": {"name": "r²SCAN", "program": "dft", "known_error": "In our tests on 74 crystals, 83 quadrupole couplings of various elements lay typically 10% from the measured ones, and within 25% four times in five, though small ones can be far off."}, "notes": ["The gradients are for atoms at rest. Vzz is the tensor's principal value of largest size. A coupling is the size of eQVzz/h, for the isotope's tabulated quadrupole moment Q (Stone, IAEA, INDC(NDS)-0833, 2021, and for Bi arXiv:2503.19488). The gradients are calculated with harder PAW data than usual, which can change the gradients at elements other than Bi by about a tenth.", "Spin–orbit coupling is left out, which can move the gradients at and beside Bi and W. In our tests it moved some heavy elements' by next to nothing, and Bi's in Bi₂Se₃ by over half.", "The remaining notes are on the crystal's structure and ground state.", "The gap in r²SCAN is typically 20 to 30% too narrow, by our tests.", "With spin–orbit coupling a gap in r²SCAN is usually too narrow, so it needn't be nearer the real one than the gap without."], "structure": {"cell": {"a": 5.317, "c": 9.769}, "sites": [["Bi", "2b", 0, 0, 0], ["Sc", "2c", "1/3", "2/3", 0.25], ["W", "2d", "2/3", "1/3", 0.25], ["O", "12i", 0.0239, 0.377, 0.6402]], "relaxed_in": "r²SCAN", "starting_structure": "a calculated one from the Alexandria database"}, "values": {"sites": {"Bi": {"Vzz_1e21_V_per_m2": -5.16, "asymmetry": 0.0, "Vzz_axis": "along c", "isotope": "209Bi", "quadrupole_coupling_size_MHz": 52.6, "highest_NQR_line_MHz": 8.77}, "Sc": {"Vzz_1e21_V_per_m2": 1.67, "asymmetry": 0.0, "isotope": "45Sc", "quadrupole_coupling_size_MHz": 8.9, "highest_NQR_line_MHz": 1.91}, "W": {"Vzz_1e21_V_per_m2": 5.87, "asymmetry": 0.0}, "O": {"Vzz_1e21_V_per_m2": 3.62, "asymmetry": 0.19, "isotope": "17O", "quadrupole_coupling_size_MHz": 2.24, "highest_NQR_line_MHz": 0.667}}}, "ground_state": {"method": "r²SCAN", "program": "dft", "energy_above_hull_meV_per_atom": 41, "magnetic_order": "none"}, "notes_on_the_results": {"notes": ["By Löwdin's projections, Bi's p orbital along the axis of Vzz holds 0.49 electrons, and the two across it 0.47 each on average. These counts move charge from anions to cations, so they compare only between sites with like neighbours, and to about 0.03 electron. In our tests an imbalance of under 0.2 electron followed the gradient poorly."]}, "run_times": {"this_property": ["r²SCAN single point with electric field gradients (18 atoms, 196 k-points, 800 eV cutoff): 40 s on 4 vCPUs (AMD EPYC).", "r²SCAN single point (18 atoms, 196 k-points): 20 s on 4 vCPUs (AMD EPYC).", "Together these used 4.0 vCPU-minutes."]}}